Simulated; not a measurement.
{"formula": "KSn2Cl5", "space_group": "I4/mcm", "property": "Bader charges", "method": {"name": "r²SCAN+rVV10, with Bader's analysis of the density", "program": "our DFT code", "known_error": "In our tests on over 100 crystals, our DFT code's and VASP's mean charges of an element differed by 0.01 e in the median, and by about 0.3 e at most, in perchlorates, where our DFT code's match a calculation with all the electrons."}, "notes": ["A Bader charge is not an oxidation state: in a salt it's usually smaller, and in an alloy it also counts how the atoms share the space.", "Our own script averages the atoms' charges, and gives any maximum of the density on a bond between two like atoms of a non-metal or metalloid to those atoms.", "The values leave out spin–orbit coupling.", "The remaining notes are on the crystal's structure and ground state.", "The gap of a halide in r²SCAN+rVV10 is typically 25 to 35% too narrow, by our tests."], "structure": {"cell": {"a": 7.92, "c": 13.712}, "sites": [["K", "4a", 0, 0, 0.25], ["Sn", "8h", 0.1723, 0.6723, 0], ["Cl", "4c", 0, 0, 0], ["Cl", "16l", 0.168, 0.668, 0.3626]], "relaxed_in": "r²SCAN+rVV10", "starting_structure": "a calculated one from the Materials Project"}, "values": {"mean_charges_e": {"K": 0.88, "Sn": 1.32, "Cl": -0.7}, "mean_basin_volumes_Å3": {"K": 21.0, "Sn": 21.5, "Cl": 30.2}}, "ground_state": {"method": "r²SCAN+rVV10", "program": "our DFT code", "energy_above_hull_meV_per_atom": 0, "magnetic_order": "none"}, "run_times": {"this_property": ["Our DFT code, r²SCAN+rVV10 single point with Bader charges (16 atoms, 5×5×5 k-mesh): 37 s on 4 vCPUs (AMD EPYC)."]}}